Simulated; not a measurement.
{"formula": "C28H24N4O14S6", "space_group": "P-1", "property": "orbital make-up of the electronic states", "method": {"name": "r²SCAN+rVV10, with Löwdin's projections of the states", "program": "our DFT code", "known_error": "In our tests on 61 crystals, our DFT code and VASP agreed within 0.05 eV on a centre and 1 point on a share nine times in ten, but another choice of orbitals often changes a share by 10 to 60% of itself, and typically moves a centre by 0.1 eV, or by 0.3 for an early metal's d and 0.7 for a metal's p."}, "notes": ["Our DFT code projects the states on free atoms' orbitals, made orthogonal by Löwdin's method, and our own script averages over energy, so counts and shares are approximate.", "A shell's centre is the mean energy of the middle 80% of its filled states, over all its element's atoms, and its marks are the means around their 10% and 90% points. Its count includes its share of the bonds, so a formally empty shell has one too.", "What a shell has below the lowest energy that is counted, as in the 2s bands of N, O and F, is left out, so its count can be short.", "Energies are from the valence-band top, and states are counted down to −12 eV. A shell may have gaps between its marks, so its centre is a mean and needn't be a level. Weight in a distant band can pull a mark far out, and the centre too.", "The shares of the highest filled and the lowest empty state are means over any states that are degenerate with them. Those within 0.3 eV can differ, since a flatter band nearby can outweigh that state.", "The rest of the states lies in shells that aren't named, such as most elements' outer s, or in no orbital, as between the atoms.", "The remaining notes are on the crystal's structure and ground state.", "In a crystal of molecules, the gap in r²SCAN+rVV10 was typically 35 to 45% narrower than by G₀W₀ in our tests."], "structure": {"cell": {"a": 8.224, "b": 8.973, "c": 12.259, "alpha": 93.85, "beta": 106.88, "gamma": 112.98}, "sites": [["C", "2i", 0.0082, 0.2472, 0.2147], ["C", "2i", 0.0138, 0.2643, 0.3292], ["C", "2i", 0.0712, 0.1402, 0.7576], ["C", "2i", 0.1616, 0.2435, 0.1908], ["C", "2i", 0.1759, 0.2833, 0.4207], ["C", "2i", 0.3027, 0.4629, 0.8214], ["C", "2i", 0.3207, 0.2554, 0.2785], ["C", "2i", 0.3283, 0.275, 0.3932], ["C", "2i", 0.3364, 0.9432, 0.6708], ["C", "2i", 0.3596, 0.0292, 0.58], ["C", "2i", 0.4138, 0.7214, 0.277], ["C", "2i", 0.4406, 0.0235, 0.786], ["C", "2i", 0.4375, 0.8097, 0.1895], ["C", "2i", 0.4862, 0.1988, 0.6079], ["H", "2i", 0.0714, 0.9573, 0.273], ["H", "2i", 0.1138, 0.7635, 0.8558], ["H", "2i", 0.0924, 0.3256, 0.5504], ["H", "2i", 0.1499, 0.1325, 0.8436], ["H", "2i", 0.1413, 0.1361, 0.695], ["H", "2i", 0.1898, 0.8393, 0.4526], ["H", "2i", 0.3243, 0.5911, 0.8368], ["H", "2i", 0.3172, 0.5916, 0.2548], ["H", "2i", 0.3621, 0.4386, 0.7571], ["H", "2i", 0.3612, 0.4316, 0.9037], ["H", "2i", 0.4361, 0.2481, 0.2566], ["H", "2i", 0.4268, 0.959, 0.8567], ["O", "2i", 0.0005, 0.1821, -0.0062], ["O", "2i", 0.0212, 0.6503, 0.3577], ["O", "2i", 0.1961, 0.3093, 0.5323], ["O", "2i", 0.2327, 0.575, 0.0487], ["O", "2i", 0.2684, 0.9603, 0.4683], ["O", "2i", 0.297, 0.2366, 0.0517], ["O", "2i", 0.3658, 0.8024, 0.9931], ["N", "2i", 0.1523, 0.2195, 0.0708], ["N", "2i", 0.3377, 0.7231, 0.0692], ["S", "2i", 0.0547, 0.3334, 0.769], ["S", "2i", 0.1794, 0.7286, 0.6366], ["S", "2i", 0.4578, 0.6886, 0.4987]], "relaxed_in": "r²SCAN+rVV10", "starting_structure": "a measured one from the Crystallography Open Database"}, "values": {"filled_shells": {"C 2p": {"electrons_per_atom": 2.7, "centre_eV": -5.31, "lower_mark_eV": -9.4, "upper_mark_eV": -1.4}, "H 1s": {"electrons_per_atom": 0.6, "centre_eV": -6.02, "lower_mark_eV": -9.8, "upper_mark_eV": -3.6}, "O 2p": {"electrons_per_atom": 4.5, "centre_eV": -4.12, "lower_mark_eV": -8.8, "upper_mark_eV": -1.4}, "N 2p": {"electrons_per_atom": 1.8, "centre_eV": -8.16, "lower_mark_eV": -8.8, "upper_mark_eV": -6.7}, "S 3p": {"electrons_per_atom": 3.5, "centre_eV": -3.35, "lower_mark_eV": -7.1, "upper_mark_eV": -0.4}}, "shares_within_0.3_eV_of_the_valence_band_top_percent": {"S 3p": 49, "C 2p": 39, "O 2p": 9, "the rest": 3}, "shares_within_0.3_eV_of_the_conduction_band_bottom_percent": {"O 2p": 44, "C 2p": 27, "N 2p": 26, "the rest": 3}, "shares_of_the_highest_filled_state_percent": {"S 3p": 44, "C 2p": 44, "O 2p": 9, "N 2p": 1, "the rest": 2}, "shares_of_the_lowest_empty_state_percent": {"O 2p": 43, "C 2p": 28, "N 2p": 25, "the rest": 4}}, "ground_state": {"method": "r²SCAN+rVV10", "program": "our DFT code", "energy_above_hull_meV_per_atom": 404, "magnetic_order": "none"}, "run_times": {"this_property": ["Our DFT code, r²SCAN+rVV10 single point with density of states (76 atoms, 36 k-points, 280-point k-mesh for the density of states): 6.6 min on 16 vCPUs (Intel Xeon)."]}}